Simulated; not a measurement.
{"formula": "CoFeS4", "space_group": "P2/m", "property": "Bader charges", "method": {"name": "r²SCAN, with Bader's analysis of the density", "program": "our DFT code", "known_error": "In our tests on over 100 crystals, our DFT code's and VASP's mean charges of an element differed by 0.01 e in the median, and by about 0.3 e at most, in perchlorates, where our DFT code's match a calculation with all the electrons."}, "notes": ["A Bader charge is not an oxidation state: in a salt it's usually smaller, and in an alloy it also counts how the atoms share the space.", "Our own script averages the atoms' charges, and gives any maximum of the density on a bond between two like atoms of a non-metal or metalloid to those atoms.", "Electrons between the atoms, as in an electride, count as an atom's unless the density has a maximum there.", "The remaining notes are on the crystal's structure and ground state.", "Without a U, r²SCAN can turn an insulating sulfide or selenide with moments into a metal, as r²SCAN did GaV₄S₈ in our tests, though most such metals had no gap in HSE06 either.", "r²SCAN can give a metal moments that are too large, or that the real one lacks, and can choose the wrong order."], "values": {"mean_charges_e": {"Co": 0.73, "Fe": 0.82, "S": -0.39}, "mean_basin_volumes_Å3": {"Co": 9.5, "Fe": 9.3, "S": 16.2}}, "structure": {"cell": {"a": 4.489, "b": 3.427, "c": 5.435, "beta": 90.82}, "sites": [["Co", "1a", 0, 0, 0], ["Fe", "1h", 0.5, 0.5, 0.5], ["S", "2m", 0.1984, 0, 0.384], ["S", "2n", 0.3114, 0.5, 0.8797]], "relaxed_in": "r²SCAN", "starting_structure": "a calculated one from the Open Quantum Materials Database"}, "ground_state": {"method": "r²SCAN", "program": "our DFT code", "energy_above_hull_meV_per_atom": 18, "magnetic_order": "ferromagnetic"}, "run_times": {"this_property": ["Our DFT code, r²SCAN single point with Bader charges (6 atoms, 1,056 k-points, spin-polarised): 51 s on 16 vCPUs (Intel Xeon)."]}}